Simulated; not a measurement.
{"series": "The ions of Cr(CO)ₙ(PF3), in the gas", "what_changes": "the number of CO ligands, n", "about": "These values are gathered from the members' own records, and the series may have further members that aren't given here. A pair of members is compared in the methods that have both. The methods disagree on it if two put it in opposite orders, each by more than any stated margin, and it's otherwise too close to tell if one is within that margin. Signs are counted likewise. A percentage is null where the mean size is within the margin. Agreement between methods doesn't show that they're right.", "quantities": [{"quantity": "the vertical ionisation energy, in eV", "methods_and_checks": ["Single points in PySCF, in a triple-zeta basis with diffuse functions (quadruple zeta for CCSD(T)), on ωB97X-D3(BJ) structures, with a shared spin–orbit shift and, unless the value is vertical, zero-point energy. A member may never have been made. The check that follows covers only the members that are marked as within it. On 24 measured vertical ionisation energies of transition metals' compounds (d⁰ and d¹⁰ halides and oxides, metallocenes and two carbonyls), ωB97M-V is off by a mean of 0.22 eV (2.3%), which passes the limit of 5% that was set beforehand, as do its trends."], "members": [{"member": "Cr(PF3)", "ωB97M-V": 6.07, "PBE0-D3(BJ)": 6.31, "r²SCAN-D4": 6.55, "B2GP-PLYP-D3(BJ)": 6.07, "CCSD(T)": 6.11}, {"member": "Cr(CO)4(PF3)", "ωB97M-V": 8.12, "PBE0-D3(BJ)": 8.37, "r²SCAN-D4": 8.57, "B2GP-PLYP-D3(BJ)": 9.14}, {"member": "Cr(CO)5(PF3)", "note": "The double hybrid lies 0.60 eV outside the other functionals' range for this value. Either side may be wrong, as where one determinant describes a species badly.", "ωB97M-V": 8.43, "PBE0-D3(BJ)": 8.71, "r²SCAN-D4": 8.89, "B2GP-PLYP-D3(BJ)": 9.49}], "agreement": {"margin": 0.05, "all methods": {"on_each_member's_sign": {"agree": 3, "disagree": 0}, "on_each_pair's_order": {"agree": 3, "disagree": 0}}, "PBE0-D3(BJ) against ωB97M-V": {"on_each_member's_sign": {"agree": 3, "disagree": 0}, "on_each_pair's_order": {"agree": 3, "disagree": 0}, "mean_difference": 0.257, "mean_absolute_difference_as_percent_of_the_mean_size": 3.4, "mean_absolute_difference_in_changes_between_members_as_percent_of_their_mean_size": 1.7}, "r²SCAN-D4 against ωB97M-V": {"on_each_member's_sign": {"agree": 3, "disagree": 0}, "on_each_pair's_order": {"agree": 3, "disagree": 0}, "mean_difference": 0.463, "mean_absolute_difference_as_percent_of_the_mean_size": 6.1, "mean_absolute_difference_in_changes_between_members_as_percent_of_their_mean_size": 1.3}, "B2GP-PLYP-D3(BJ) against ωB97M-V": {"on_each_member's_sign": {"agree": 3, "disagree": 0}, "on_each_pair's_order": {"agree": 3, "disagree": 0}, "mean_difference": 0.693, "mean_absolute_difference_as_percent_of_the_mean_size": 9.2, "mean_absolute_difference_in_changes_between_members_as_percent_of_their_mean_size": 44.9}}}, {"quantity": "the adiabatic ionisation energy, in eV", "methods_and_checks": ["Single points in PySCF, in a triple-zeta basis with diffuse functions (quadruple zeta for CCSD(T)), on ωB97X-D3(BJ) structures, with a shared spin–orbit shift and, unless the value is vertical, zero-point energy. A member may never have been made. Each ion has the lowest form that any start reached. Other isomers weren't searched for, and may lie lower. The check that follows covers only the members that are marked as within it. On 23 measured adiabatic ionisation energies of transition metals' compounds (small oxides, carbonyls, Cp compounds and three monofluorides), ωB97M-V is off by a mean of 0.22 eV (2.9%), which passes the limit of 5% that was set beforehand, as do its trends."], "members": [{"member": "Cr(PF3)", "ωB97M-V": 5.93, "PBE0-D3(BJ)": 6.15, "r²SCAN-D4": 6.36, "B2GP-PLYP-D3(BJ)": 5.94, "CCSD(T)": 5.95}, {"member": "Cr(CO)4(PF3)", "note": "The methods disagree on the spin of Cr(CO)4(PF3)⁺: the quartet is lower in ωB97M-V, by up to 0.02 eV. The relaxed Cr(CO)4(PF3)⁺ is taken as the doublet in every method. ωB97M-V lies 0.43 eV outside the other functionals' range for this value, so the main value is unsure. In smaller compounds of transition metals where it did so, CCSD(T) usually lay towards the others.", "ωB97M-V": 7.55, "PBE0-D3(BJ)": 7.98, "r²SCAN-D4": 8.31, "B2GP-PLYP-D3(BJ)": 8.9}, {"member": "Cr(CO)5(PF3)", "note": "ωB97M-V lies 0.43 eV outside the other functionals' range for this value, so the main value is unsure. In smaller compounds of transition metals where it did so, CCSD(T) usually lay towards the others. The double hybrid lies 0.70 eV outside the other functionals' range for this value. Either side may be wrong, as where one determinant describes a species badly.", "ωB97M-V": 7.86, "PBE0-D3(BJ)": 8.29, "r²SCAN-D4": 8.56, "B2GP-PLYP-D3(BJ)": 9.27}], "agreement": {"margin": 0.05, "all methods": {"on_each_member's_sign": {"agree": 3, "disagree": 0}, "on_each_pair's_order": {"agree": 3, "disagree": 0}}, "PBE0-D3(BJ) against ωB97M-V": {"on_each_member's_sign": {"agree": 3, "disagree": 0}, "on_each_pair's_order": {"agree": 3, "disagree": 0}, "mean_difference": 0.36, "mean_absolute_difference_as_percent_of_the_mean_size": 5.1, "mean_absolute_difference_in_changes_between_members_as_percent_of_their_mean_size": 10.9}, "r²SCAN-D4 against ωB97M-V": {"on_each_member's_sign": {"agree": 3, "disagree": 0}, "on_each_pair's_order": {"agree": 3, "disagree": 0}, "mean_difference": 0.63, "mean_absolute_difference_as_percent_of_the_mean_size": 8.9, "mean_absolute_difference_in_changes_between_members_as_percent_of_their_mean_size": 17.1}, "B2GP-PLYP-D3(BJ) against ωB97M-V": {"on_each_member's_sign": {"agree": 3, "disagree": 0}, "on_each_pair's_order": {"agree": 3, "disagree": 0}, "mean_difference": 0.923, "mean_absolute_difference_as_percent_of_the_mean_size": 13.0, "mean_absolute_difference_in_changes_between_members_as_percent_of_their_mean_size": 72.5}}}, {"quantity": "the adiabatic electron affinity, in eV", "methods_and_checks": ["Single points in PySCF, in a triple-zeta basis with diffuse functions (quadruple zeta for CCSD(T)), on ωB97X-D3(BJ) structures, with a shared spin–orbit shift and, unless the value is vertical, zero-point energy. A member may never have been made. Each ion has the lowest form that any start reached. Other isomers weren't searched for, and may lie lower. The check that follows covers only the members that are marked as within it. On 36 measured adiabatic electron affinities of transition metals' compounds (mostly oxides and carbonyls, with only two halides), ωB97M-V is off by a mean of 0.20 eV (9.8%), which passes the limit of 12% that was set beforehand, as do its trends."], "members": [{"member": "Cr(PF3)", "ωB97M-V": 0.82, "PBE0-D3(BJ)": 0.64, "r²SCAN-D4": 0.64, "B2GP-PLYP-D3(BJ)": 0.64, "CCSD(T)": 0.8}, {"member": "Cr(CO)4(PF3)", "note": "In the reference determinant of B2GP-PLYP-D3(BJ), Cr(CO)4(PF3)⁻ is a mixture of spins (⟨S²⟩ is 0.94, against 0.75 for a pure doublet), which makes B2GP-PLYP-D3(BJ) less sure.", "ωB97M-V": 2.15, "PBE0-D3(BJ)": 2.41, "r²SCAN-D4": 2.57, "B2GP-PLYP-D3(BJ)": 2.36}, {"member": "Cr(CO)5(PF3)", "ωB97M-V": 0.47, "PBE0-D3(BJ)": 0.71, "r²SCAN-D4": 0.92, "B2GP-PLYP-D3(BJ)": 0.6}], "agreement": {"margin": 0.05, "all methods": {"on_each_member's_sign": {"agree": 3, "disagree": 0}, "on_each_pair's_order": {"agree": 2, "disagree": 1}}, "PBE0-D3(BJ) against ωB97M-V": {"on_each_member's_sign": {"agree": 3, "disagree": 0}, "on_each_pair's_order": {"agree": 2, "disagree": 1}, "mean_difference": 0.107, "mean_absolute_difference_as_percent_of_the_mean_size": 19.8, "mean_absolute_difference_in_changes_between_members_as_percent_of_their_mean_size": 26.2}, "r²SCAN-D4 against ωB97M-V": {"on_each_member's_sign": {"agree": 3, "disagree": 0}, "on_each_pair's_order": {"agree": 2, "disagree": 1}, "mean_difference": 0.23, "mean_absolute_difference_as_percent_of_the_mean_size": 30.5, "mean_absolute_difference_in_changes_between_members_as_percent_of_their_mean_size": 37.5}, "B2GP-PLYP-D3(BJ) against ωB97M-V": {"on_each_member's_sign": {"agree": 3, "disagree": 0}, "on_each_pair's_order": {"agree": 2, "disagree": 0, "too_close_to_tell": 1}, "mean_difference": 0.0533, "mean_absolute_difference_as_percent_of_the_mean_size": 15.1, "mean_absolute_difference_in_changes_between_members_as_percent_of_their_mean_size": 23.2}}}, {"quantity": "the peak of the total cross section for ionisation by electrons, in Å²", "methods_and_checks": ["The binary-encounter-Bethe (BEB) model, on PySCF's Hartree–Fock orbitals with its threshold moved to DFT's ionisation energy, or on G₀W₀'s levels from ωB97X-D3(BJ). Both have core potentials beyond Ne. On 1 measured peak cross section of a transition metal's compound, BEB on Hartree–Fock's levels is off by 0.30 Å² (2.0%), but that is too few to judge."], "members": [{"member": "Cr(PF3)", "BEB on Hartree–Fock's levels": 9.23, "BEB on G₀W₀'s levels": 11.3}, {"member": "Cr(CO)4(PF3)", "BEB on Hartree–Fock's levels": 18.6, "BEB on G₀W₀'s levels": 22.0}, {"member": "Cr(CO)5(PF3)", "BEB on Hartree–Fock's levels": 20.2, "BEB on G₀W₀'s levels": 24.5}], "agreement": {"BEB on G₀W₀'s levels against BEB on Hartree–Fock's levels": {"on_each_member's_sign": {"agree": 3, "disagree": 0}, "on_each_pair's_order": {"agree": 3, "disagree": 0}, "mean_difference": 3.26, "mean_absolute_difference_as_percent_of_the_mean_size": 20.3, "mean_absolute_difference_in_changes_between_members_as_percent_of_their_mean_size": 20.3}}}, {"quantity": "the mean static electronic polarisability, in Å³", "methods_and_checks": ["ωB97M-V without its VV10 term, in PySCF, with all electrons in x2c-TZVPPall and diffuse functions. The polarisability is the electronic part alone, from the dipole in small static fields. The check that follows covers only the members that are marked as within it. On 16 measured polarisabilities (of hydrides, halides, three metallocenes and OsO4), ωB97M-V is off by a mean of 0.31 Å³ (3.6%), which passes the limit of 6% that was set beforehand, as do its trends."], "members": [{"member": "Cr(PF3)", "ωB97M-V": 16.6}, {"member": "Cr(CO)4(PF3)", "ωB97M-V": 17.9}, {"member": "Cr(CO)5(PF3)", "ωB97M-V": 19.4}]}]}